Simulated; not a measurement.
{"formula": "Ac2AsH2I", "space_group": "P-3m1", "property": "effective masses", "method": {"name": "r²SCAN without spin–orbit coupling or phonons, as the bare bands' conductivity masses, averaged over each edge's carriers at 300 K", "program": "The DFT code and BoltzTraP2 26.3.1", "known_error": "In our tests against HSE06 with spin–orbit coupling, r²SCAN's mean masses were 8% off for the electrons of 12 semiconductors and 13% off for the holes of nine, which were mostly too light."}, "notes": ["A carrier's mass is the harmonic mean over directions.", "The distance to the next band is the least at one k-point, among the states within 0.1 eV of the edge.", "Spin–orbit coupling on its heavy atoms can change the masses markedly.", "Values are capped at 50 mₑ. A heavier mass is only rough, and the interpolation's noise can make it far too light.", "The remaining notes are on the crystal's structure and ground state.", "The gap in r²SCAN is typically 20 to 30% too narrow, by our tests."], "structure": {"cell": {"a": 4.361, "c": 9.03}, "sites": [["Ac", "2d", "1/3", "2/3", 0.2109], ["As", "1a", 0, 0, 0], ["H", "2d", "1/3", "2/3", 0.7533], ["I", "1b", 0, 0, 0.5]], "relaxed_in": "r²SCAN", "starting_structure": "a calculated one from the Alexandria database"}, "values": {"electron_mass_mₑ": 0.48, "electron_masses_by_direction_mₑ": {"in the ab plane": 0.63, "along c": 0.32}, "electron_density_of_states_mass_mₑ": 2.1, "effective_density_of_conduction_states_at_300_K_per_cm3": 7.4e+19, "conduction_bottom_at": "M", "distance_to_the_next_conduction_band_eV": 0.6, "hole_mass_mₑ": 0.52, "hole_masses_by_direction_mₑ": {"in the ab plane": 0.35, "along c": "over 50"}, "hole_density_of_states_mass_mₑ": 1.3, "effective_density_of_valence_states_at_300_K_per_cm3": 3.6e+19, "valence_top_at": "Γ", "distance_to_the_next_valence_band_eV": 0.27}, "ground_state": {"method": "r²SCAN", "program": "dft", "energy_above_hull_meV_per_atom": 0, "magnetic_order": "none"}, "notes_on_the_results": {"notes": ["Holes, whose edge lies at Γ: 0.35 mₑ in the ab plane and 560 along c, with a harmonic mean of 0.52. Their density-of-states mass, with all bands and valleys, is 1.28 mₑ. At the edge's own wavevector, the next band lies 0.38 eV lower. Among the states within 0.1 eV of the edge, that vertical distance falls to about 0.27 eV."]}, "run_times": {"this_property": ["r²SCAN single point with band energies, 4 runs (6 atoms, 81 k-points): from 14 s (bands at 1 k-point) to 50 s (bands at 252 k-points) on 4 vCPUs (Intel Xeon), summing to 2.2 min.", "r²SCAN single point with band energies, 3 runs (6 atoms, 81 k-points): from 7 s (bands at 271 k-points) to 25 s (bands at 320 k-points) on 16 vCPUs, summing to 40 s.", "BoltzTraP2, band interpolation and Boltzmann transport (6 atoms, 4 bands, 797 irreducible k-points): 56 s on 4 vCPUs (AMD EPYC).", "Together these used 23 vCPU-minutes."]}}